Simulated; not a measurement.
{"formula": "Ca(SCN)2", "space_group": "C2/c", "property": "lattice thermal conductivity", "of": {"temperature_K": 300}, "method": {"name": "the phonons' Boltzmann equation with three-phonon, four-phonon and isotope scattering, and wave-like tunnelling between branches, on forces from r²SCAN", "program": "The DFT code, and phono3py 4.13, with our own scripts for the force constants, the four-phonon rates and the isotopes' scattering", "known_error": "In our test of r²SCAN near 300 K on 44 crystals that are bonded in three dimensions, it lay typically 13% above single crystals' measured values and 50% above polycrystals', and one in ten was off by a factor of 2. Our first tests had four-phonon rates from the quartic constants alone. With this record's method, on r²SCAN's or r²SCAN+rVV10's forces from the DFT code, 68 crystals' conductivities near 300 K lay a median of 12% above their measured values, and missed them by a factor of 1.3 on average. Most of those have no molecular ion."}, "notes": ["The conductivity is a mean over directions, for the perfect lattice as it is at 0 K, whether or not that survives to this temperature.", "The force constants were fitted to the forces in 100 randomly displaced supercells, with Born charges found by perturbation theory with r²SCAN.", "The strongest bonds set the cubic forces' share, which says little of a loosely held atom.", "The carriers' medians are weighted by the heat that each mode carries, and that of the free path needn't be the product of the other two. These medians follow whichever modes still carry the heat, so more scattering can raise them.", "Branches are counted from the lowest at each wavevector.", "The phonons' mesh has 630 wavevectors, and a listed mode's share of the heat is that of all its equivalent wavevectors together. The modes nearest Γ also stand for the longer waves that the mesh misses, so their shares, and those of the lowest frequencies, depend on the mesh.", "Tunnelling between branches is in the conductivity, and is left out of the shares of the heat and of the medians.", "The grains' walls are taken to scatter every phonon. The values by axis within one grain have the bulk crystal's tunnelling.", "Wavevectors q are in the reciprocal axes of the conventional cell.", "The remaining notes are on the crystal's structure and ground state.", "The gap in r²SCAN is typically 20 to 30% too narrow, by our tests."], "values": {"conductivity_W_per_m_K": 1.7, "conductivity_by_axis_W_per_m_K": {"a": 1.3, "b": 1.7, "c": 2.0}, "principal_conductivities_W_per_m_K": [1.2, 1.7, 2.1], "isotopically_pure_conductivity_W_per_m_K": 1.7, "conductivity_in_100_nm_grains_W_per_m_K": 1.5, "conductivity_by_axis_within_one_100_nm_grain_W_per_m_K": {"a": 1.2, "b": 1.5, "c": 1.7}, "frequency_below_which_heat_is_carried_in_100_nm_grains_cm-1": {"50%": 67, "90%": 170}, "percent_of_heat_by_the_lowest_three_branches_in_100_nm_grains": 59, "lattice_thermal_diffusivity_mm2_per_s": 0.95, "isochoric_heat_capacity_MJ_per_m3_K": 1.77, "heat_carriers": {"median_free_path_nm": 8.0, "median_speed_km_per_s": 2.6, "median_lifetime_ps": 3.1, "percent_of_heat_capacity_that_carries_half_the_heat": 1.6}, "frequency_below_which_heat_is_carried_cm-1": {"50%": 60, "90%": 163}, "percent_of_heat_by_frequency_cm-1": {"0 to 20": 5, "20 to 40": 23, "40 to 60": 22, "60 to 80": 14, "80 to 100": 8, "100 to 120": 7, "120 to 140": 6, "140 to 160": 3, "160 to 180": 4, "180 to 200": 3, "over 200": 4}, "percent_of_heat_by_branch": {"1": 20, "2": 23, "3": 20, "4": 3, "5": 3, "6": 2, "7 to 42": 28}, "modes_that_carry_the_most_heat": [{"branch": 3, "at": "q = (0, 1/9, 1/7)", "equivalent_wavevectors": 4, "frequency_cm-1": 47, "speed_km_per_s": 5.4, "lifetime_ps": 7.3, "percent_of_heat": 2.5}, {"branch": 3, "at": "q = (0, 0, 1/7)", "equivalent_wavevectors": 2, "frequency_cm-1": 33, "speed_km_per_s": 5.2, "lifetime_ps": 11, "percent_of_heat": 2.1}, {"branch": 3, "at": "q = (0, 1/9, 0)", "equivalent_wavevectors": 2, "frequency_cm-1": 31, "speed_km_per_s": 5.1, "lifetime_ps": 11, "percent_of_heat": 1.9}, {"branch": 2, "at": "q = (0, 0, 1/7)", "equivalent_wavevectors": 2, "frequency_cm-1": 22, "speed_km_per_s": 3.7, "lifetime_ps": 19, "percent_of_heat": 1.8}, {"branch": 3, "at": "q = (1/5, 1/9, 0)", "equivalent_wavevectors": 4, "frequency_cm-1": 51, "speed_km_per_s": 5.7, "lifetime_ps": 4.5, "percent_of_heat": 1.8}, {"branch": 2, "at": "q = (0, 1/9, 0)", "equivalent_wavevectors": 2, "frequency_cm-1": 25, "speed_km_per_s": 4.1, "lifetime_ps": 15, "percent_of_heat": 1.6}, {"branch": 1, "at": "q = (1/5, 0, 0)", "equivalent_wavevectors": 2, "frequency_cm-1": 18, "speed_km_per_s": 2.8, "lifetime_ps": 25, "percent_of_heat": 1.6}, {"branch": 1, "at": "q = (0, 0, 1/7)", "equivalent_wavevectors": 2, "frequency_cm-1": 17, "speed_km_per_s": 2.9, "lifetime_ps": 27, "percent_of_heat": 1.6}], "heat_capacity_weighted_anharmonic_linewidth_percent_of_frequency": 2.9, "cubic_forces_at_classical_thermal_displacements_percent_of_harmonic": 17, "four_phonon_percent_of_heat_carrying_phonons_scattering": 15, "tunnelling_percent_of_conductivity": 17}, "structure": {"cell": {"a": 9.754, "b": 6.404, "c": 7.761, "beta": 90.29}, "sites": [["Ca", "4e", 0, 0.0883, 0.25], ["C", "8f", 0.1162, 0.3599, 0.8979], ["N", "8f", 0.0566, 0.2128, 0.95], ["S", "8f", 0.2006, 0.4426, 0.3233]], "relaxed_in": "r²SCAN", "starting_structure": "a measured one from the Crystallography Open Database"}, "ground_state": {"method": "r²SCAN", "program": "dft", "energy_above_hull_meV_per_atom": 193, "magnetic_order": "none"}, "notes_on_the_results": {"notes": ["The isotopes' scattering is by Tamura's formula, with each atom's density of modes from our own sum over 23,809 wavevectors, in place of phono3py's widths.", "The four-phonon rates are our own sum of the golden rule. Beside the quartic constants, their amplitude has the cubic ones in second order, which cancel much of the quartic term where stiff bonds swing.", "Resonances, which the three-phonon rates already count, are subtracted from the four-phonon ones, and a rate that then falls below zero is set to zero.", "The direction of the lowest principal value lies 22° from a.", "The conductivity would be 16% higher without four-phonon scattering, and unchanged in the relaxation-time approximation.", "Our own correction for the longest sound waves, which phono3py's mesh samples poorly, gives 10% of the conductivity.", "Tunnelling isn't calculated again for the mean values without four-phonon scattering, with one isotope of each element and in grains, but is held at 0.29 W/(m K).", "By the fitted force constants, the lowest optical mode at Γ is 78 cm⁻¹, with 63% of its kinetic energy on S, 24% on Ca and 11% on N; and the lowest mode of the waves that double the cell, at q = (0, 0, 1/2), is 56 cm⁻¹, moving the atoms mostly along a, with 41% of its kinetic energy on S, 37% on Ca, 11% on N and 11% on C.", "A separate calculation of its harmonic spectrum, by frozen waves, found no imaginary mode at its own wavevectors."]}, "run_times": {"this_property": ["Drawing of randomly displaced supercells: 3 s on 4 vCPUs (AMD EPYC).", "r²SCAN single point, 64 runs: from 6 s (70 atoms, 4 k-points) to 16 s (70 atoms, 6 k-points) on 16 vCPUs (AMD EPYC), summing to 11 min.", "r²SCAN single point, 40 runs: from 15 s (42 atoms, 4 k-points) to 24 s (56 atoms, 4 k-points) on 4 vCPUs (AMD EPYC), summing to 13 min.", "r²SCAN DFPT permittivity and Born charges with their ground state (14 atoms, 48 k-points, further k-points of its own for the field's response): 15 s on 4 vCPUs (Intel Xeon 6975P-C).", "phono3py and our own script, phonon Boltzmann transport with three-phonon scattering and randomly sampled four-phonon processes, after a fit of force constants to given forces (14 atoms, 630 three-phonon q-points): 21 min on 16 vCPUs (AMD EPYC).", "Together these used 9.5 vCPU-hours."]}}